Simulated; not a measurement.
{"formula": "K2Nb3O5Cl7", "space_group": "C2/c", "property": "electric field gradients and quadrupole couplings", "method": {"name": "r²SCAN", "program": "dft", "known_error": "In our tests on 74 crystals, 83 quadrupole couplings of various elements lay typically 10% from the measured ones, and within 25% four times in five, though small ones can be far off."}, "notes": ["The gradients are for atoms at rest. Vzz is the tensor's principal value of largest size. A coupling is the size of eQVzz/h, for the isotope's tabulated quadrupole moment Q (Stone, IAEA, INDC(NDS)-0833, 2021). A site's number counts its element's sites in the structure's order.", "The remaining notes are on the crystal's structure and ground state.", "The gap in r²SCAN is typically 20 to 30% too narrow, by our tests."], "caution": "Some of these results are doubtful; see the notes after them.", "structure": {"cell": {"a": 16.934, "b": 8.829, "c": 11.14, "beta": 112.94}, "sites": [["K", "8f", 0.2004, 0.0387, 0.3569], ["Nb", "4e", 0, 0.4626, 0.25], ["Nb", "8f", 0.0029, 0.2124, 0.9741], ["O", "4a", 0, 0, 0], ["O", "8f", 0.0026, 0.286, 0.1229], ["O", "8f", 0.0018, 0.3989, 0.875], ["Cl", "4e", 0, 0.9124, 0.25], ["Cl", "8f", 0.1526, 0.2134, 0.6324], ["Cl", "8f", 0.1526, 0.4272, 0.3411], ["Cl", "8f", 0.1573, 0.207, 0.0491]], "relaxed_in": "r²SCAN", "starting_structure": "a calculated one from the Materials Project"}, "values": {"sites": {"K": {"Vzz_1e21_V_per_m2": 0.85, "asymmetry": 0.95, "isotope": "39K", "quadrupole_coupling_size_MHz": 1.24, "highest_NQR_line_MHz": 0.707}, "Nb1": {"Vzz_1e21_V_per_m2": 13.6, "asymmetry": 0.13, "isotope": "93Nb", "quadrupole_coupling_size_MHz": 105, "highest_NQR_line_MHz": 17.6}, "Nb2": {"Vzz_1e21_V_per_m2": -14.8, "asymmetry": 0.78, "isotope": "93Nb", "quadrupole_coupling_size_MHz": 115, "highest_NQR_line_MHz": 18.2}, "O1": {"Vzz_1e21_V_per_m2": -4.68, "asymmetry": 0.14, "isotope": "17O", "quadrupole_coupling_size_MHz": 2.89, "highest_NQR_line_MHz": 0.865}, "O2": {"Vzz_1e21_V_per_m2": -2.08, "asymmetry": 0.55, "isotope": "17O", "quadrupole_coupling_size_MHz": 1.29, "highest_NQR_line_MHz": 0.367}, "O3": {"Vzz_1e21_V_per_m2": -2.87, "asymmetry": 0.17, "isotope": "17O", "quadrupole_coupling_size_MHz": 1.78, "highest_NQR_line_MHz": 0.53}, "Cl1": {"Vzz_1e21_V_per_m2": 6.22, "asymmetry": 0.1, "Vzz_axis": "along c", "isotope": "35Cl", "quadrupole_coupling_size_MHz": 12.3, "highest_NQR_line_MHz": 6.15}, "Cl2": {"Vzz_1e21_V_per_m2": 8.49, "asymmetry": 0.07, "Vzz_axis": "towards a neighbouring Nb", "isotope": "35Cl", "quadrupole_coupling_size_MHz": 16.8, "highest_NQR_line_MHz": 8.39}, "Cl3": {"Vzz_1e21_V_per_m2": 8.75, "asymmetry": 0.12, "Vzz_axis": "towards a neighbouring Nb", "isotope": "35Cl", "quadrupole_coupling_size_MHz": 17.3, "highest_NQR_line_MHz": 8.67}, "Cl4": {"Vzz_1e21_V_per_m2": 8.08, "asymmetry": 0.11, "Vzz_axis": "towards a neighbouring Nb", "isotope": "35Cl", "quadrupole_coupling_size_MHz": 16.0, "highest_NQR_line_MHz": 7.99}}}, "ground_state": {"method": "r²SCAN", "program": "dft", "energy_above_hull_meV_per_atom": 0, "magnetic_order": "none"}, "notes_on_the_results": {"notes": ["By Löwdin's projections, Cl2's p orbital along the axis of Vzz holds 1.73 electrons, and the two across it 1.89 each on average; Cl3's p orbital along the axis of Vzz holds 1.71 electrons, and the two across it 1.87 each on average; Cl4's p orbital along the axis of Vzz holds 1.73 electrons, and the two across it 1.88 each on average. These counts move charge from anions to cations, so they compare only between sites with like neighbours, and to about 0.03 electron. In our tests an imbalance of under 0.2 electron followed the gradient poorly.", "Where the asymmetry is near 1, Vzz's sign and axis say little."]}, "run_times": {"this_property": ["r²SCAN single point with electric field gradients (34 atoms, 60 k-points): 19 s on 16 vCPUs (AMD EPYC).", "r²SCAN single point (34 atoms, 60 k-points): 34 s on 16 vCPUs (AMD EPYC).", "Together these used 14 vCPU-minutes."]}}